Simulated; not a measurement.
{"formula": "Cs2AgI5", "space_group": "Fmmm", "property": "refractive index and optical absorption", "method": {"name": "r²SCAN+rVV10 by independent particles, moved to HSE06's gap, without excitons, local fields, phonons or spin–orbit coupling", "program": "dft", "known_error": "In our tests on 54 crystals with direct gaps over 1.2 eV, it missed the refractive index measured below the gap by 3% on average, while Abbe numbers were about a quarter too high, and absorption near the edge was often only half the measured."}, "notes": ["Local fields, which are strong in a molecule or a molecular ion, would lower the index most along its bonds, and can halve the birefringence. If p, d or f levels of I form a band edge, spin–orbit coupling mixes them, which can shrink the spread between polarisations.", "The onsets share the error of HSE06's gap. In our tests on 80 compounds of Cu or Ag, HSE06 missed the measured gap by 0.35 eV on average, and was usually too narrow.", "Coordinates of k are in the reciprocal axes of the conventional cell.", "The remaining notes are on the crystal's structure and ground state.", "The gap of a halide in r²SCAN+rVV10 is typically 25 to 35% too narrow, by our tests."], "structure": {"cell": {"a": 9.027, "b": 12.275, "c": 13.199}, "sites": [["Cs", "8f", 0.25, 0.25, 0.25], ["Ag", "4a", 0, 0, 0], ["I", "4b", 0, 0, 0.5], ["I", "8h", 0, 0.2576, 0], ["I", "8i", 0, 0, 0.201]], "relaxed_in": "r²SCAN+rVV10", "starting_structure": "a calculated one from the Alexandria database"}, "values": {"refractive_index_at_long_wavelengths": 2.4, "electronic_permittivity": 6.3, "refractive_index_at_589_nm": 2.36, "refractive_index_at_589_nm_by_polarisation": {"along a": 1.82, "along b": 3.05, "along c": 2.2}, "birefringence_at_long_wavelengths": 1.642, "birefringence_at_589_nm": 1.227, "abbe_number": null, "onset_of_direct_absorption_at_1_per_μm_eV": 1.79, "onset_above_band_gap_eV": 0.04, "onset_of_direct_absorption_at_10_per_μm_eV": 1.8, "direct_absorption_at_589_nm_per_μm": 36, "efficiency_of_an_ideal_solar_cell_0.5_μm_thick_by_direct_absorption_percent": 26.4}, "ground_state": {"method": "r²SCAN+rVV10", "program": "dft", "energy_above_hull_meV_per_atom": 38, "magnetic_order": "none"}, "notes_on_the_results": {"notes": ["Every transition is moved up by 0.45 eV, which makes the least direct gap 1.79 eV, as in HSE06. The band gap in HSE06 is 1.75 eV, and without phonons nothing is absorbed between the two.", "The transition across r²SCAN+rVV10's least direct gap, at a point near k = (0.58, 0, 0.5), is allowed: its Kane energy 2|p|²/m is 4.58 eV, as a mean over polarisations (0.00 along a, 14 along b and 0.00 along c).", "Some polarisation reaches 1 per μm at 1.79 eV, and at 4.90 eV all of them do, a spread of 3.11 eV. By axis, it is first reached at 4.90 eV along a, 1.79 eV along b and 2.25 eV along c.", "Up to 9 eV, the mean ε₂, smoothed by 0.1 eV, has peaks of 16 at 2.0 eV, 0.86 at 4.4 eV and 4.7 at 7.2 eV.", "Light of 589 nm lies above the direct gap, so the index there is the real part of a complex one, which we haven't tested and which can change fast with the wavelength. The mean index doesn't rise from 656 nm to 486, where it is 3.59 and 2.03, so it has no Abbe number.", "The mean indices, the absorption, its onsets and the efficiency are from n and k averaged over the three principal polarisations, whose permittivities are the eigenvalues of the complex tensor. The electronic permittivity is the mean of those eigenvalues in the static limit, and so needn't be the mean index squared. At 589 nm the three polarisations have indices of 1.82, 2.20 and 3.05, and coefficients 4πk/λ of under 0.01, 0.52 and 108 per μm. Where the polarisations differ much, a real film or powder can be far from their mean, depending on its grains' size and orientation. Strong transitions at lower photon energies push at least one polarisation's ε₁ near or below zero there. Local fields and those transitions' lifetimes would move and weaken that resonance, so the values at this wavelength are only rough.", "Sunlight (AM1.5G) offers 21.2 mA/cm² above the band gap of 1.75 eV, of which a film 500 nm thick on a mirror, with no reflection at its front, absorbs 19.9. With only the radiative loss of a perfect absorber with that gap, a film's efficiency would be 26.4%."]}, "run_times": {"this_property": ["HSE06 single point with band energies (8 atoms, 45 k-points, bands at 5 k-points): 12 s on 16 vCPUs (AMD EPYC).", "r²SCAN+rVV10 single point with independent-particle optics (8 atoms, 45 k-points, 122 bands, k·p interpolation between the k-points): 58 s on 4 vCPUs (Intel Xeon).", "r²SCAN+rVV10 single point with independent-particle optics (8 atoms, 45 k-points, 1 k-point for the optics, 16 empty bands): 38 s on 4 vCPUs (Intel Xeon).", "Together these used 9.6 vCPU-minutes."]}}